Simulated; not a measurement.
{"formula": "LaYMg2", "space_group": "P4/mmm", "property": "magnetic ground state among collinear orders", "method": {"name": "r²SCAN", "program": "dft", "known_error": "On metals with no moment on V to Ni or in an f shell in our tests, it told rightly whether a magnet has a net moment or is an antiferromagnet in 4 of 7, gave moments to 7 of 18 that have no magnetic order, and made weak magnets' moments several times too large. Its competing phases and elements may have used any of our builds. Put on one zero, their energies agreed within 0.13 meV per atom in nine of ten, but about one magnetic run in fifty ended in another state."}, "notes": ["The moments are spins alone, and a site's is that within a sphere whose radius is about 0.4 of its atom's shortest bond.", "The polarisation is averaged over about 0.1 eV, and is negative since it favours the spin of the negative moments."], "caution": "Some of these results are doubtful; see the notes after them.", "values": {"magnetic_order": "ferrimagnetic", "kind_of_order_is_decided_in_this_method": false, "net_moment_μB_per_formula_unit": 0.02, "magnetisation_T": 0.002, "site_moments_μB": {"La": -0.12, "Y": 0.11}, "spin_polarisation_at_fermi_level_percent": -4, "list_of_orders": [{"order": "weak moments", "energy_meV_per_magnetic_atom": 0}, {"order": "no moments", "energy_meV_per_magnetic_atom": 2.7}]}, "structure": {"cell": {"a": 3.853, "c": 7.962}, "sites": [["La", "1a", 0, 0, 0], ["Y", "1b", 0, 0, 0.5], ["Mg", "2h", 0.5, 0.5, 0.2682]], "relaxed_in": "r²SCAN", "starting_structure": "a calculated one from the Alexandria database"}, "ground_state": {"method": "r²SCAN", "program": "dft", "energy_above_hull_meV_per_atom": 11}, "notes_on_the_results": {"notes": ["By their coarse meshes of k-points, the list's energies can be several meV off.", "Another structure of this formula, one from the Materials Project in space group Fm-3m, lies 8 meV per atom below the crystal.", "The magnetic order is undecided, since the lowest states are too close to rank with confidence. The values are for one of them. Spins are parallel out to 3.85 Å, and opposed in all of the La–Y pairs at 3.98 Å and in none of the La–La pairs at 5.45 Å. DFT often gives a metal weak moments that the real one lacks, so this one's may not be real.", "No state is clearly lower than this one, of those found from six collinear starts. The list's distances and energies, per La or Y atom, are from rougher runs with fewer k-points, on the structure relaxed from parallel spins. With the two compared states relaxed and with the full k-points, the best other state whose large spins aren't parallel, which has no moments, lies 2.2 meV per La or Y atom higher. One rougher run, whose opposed spins are slight within the atomic spheres, ended 1.1 meV per La or Y atom above parallel spins, and isn't counted among the other states."]}}